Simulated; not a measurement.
{"formula": "Sr2NiSn3", "space_group": "Fmmm", "property": "Bader charges", "method": {"name": "r²SCAN, with Bader's analysis of the density", "program": "our DFT code", "known_error": "In our tests on over 100 crystals, our DFT code's and VASP's mean charges of an element differed by 0.01 e in the median, and by about 0.3 e at most, in perchlorates, where our DFT code's match a calculation with all the electrons."}, "notes": ["A Bader charge is not an oxidation state: in a salt it's usually smaller, and in an alloy it also counts how the atoms share the space.", "Our own script averages the atoms' charges, and gives any maximum of the density on a bond between two like atoms of a non-metal or metalloid to those atoms.", "Electrons between the atoms, as in an electride, count as an atom's unless the density has a maximum there.", "The values leave out spin–orbit coupling."], "values": {"mean_charges_e": {"Sr": 1.41, "Ni": -0.62, "Sn": -0.73}, "mean_basin_volumes_Å3": {"Sr": 21.3, "Ni": 23.3, "Sn": 36.6}}, "structure": {"cell": {"a": 9.17, "b": 9.612, "c": 15.942}, "sites": [["Sr", "8f", 0.25, 0.25, 0.25], ["Sr", "8h", 0, 0.2441, 0], ["Ni", "8i", 0, 0, 0.332], ["Sn", "8i", 0, 0, 0.1779], ["Sn", "16n", 0.2303, 0, 0.4108]], "relaxed_in": "r²SCAN", "starting_structure": "a calculated one from the Alexandria database"}, "ground_state": {"method": "r²SCAN", "program": "our DFT code", "energy_above_hull_meV_per_atom": 70, "magnetic_order": "none"}, "run_times": {"this_property": ["Our DFT code, r²SCAN single point with Bader charges (12 atoms, 256 k-points): 34 s on 16 vCPUs (Intel Xeon)."]}}